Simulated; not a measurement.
{"formula": "TiTaRhPt", "space_group": "I-4m2", "property": "Bader charges", "method": {"name": "r²SCAN, with Bader's analysis of the density", "program": "our DFT code", "known_error": "In our tests on over 100 crystals, our DFT code's and VASP's mean charges of an element differed by 0.01 e in the median, and by about 0.3 e at most, in perchlorates, where our DFT code's match a calculation with all the electrons."}, "notes": ["A Bader charge is not an oxidation state: in a salt it's usually smaller, and in an alloy it also counts how the atoms share the space.", "Our own script averages the atoms' charges, and gives any maximum of the density on a bond between two like atoms of a non-metal or metalloid to those atoms.", "Electrons between the atoms, as in an electride, count as an atom's unless the density has a maximum there.", "The values leave out spin–orbit coupling."], "structure": {"cell": {"a": 3.856, "c": 8.342}, "sites": [["Ti", "2a", 0, 0, 0], ["Ta", "2c", 0, 0.5, 0.25], ["Rh", "2d", 0, 0.5, 0.75], ["Pt", "2b", 0, 0, 0.5]], "relaxed_in": "r²SCAN", "starting_structure": "a calculated one from the Alexandria database"}, "values": {"mean_charges_e": {"Ti": 1.4, "Ta": 1.24, "Rh": -1.09, "Pt": -1.55}, "mean_basin_volumes_Å3": {"Ti": 9.5, "Ta": 13.8, "Rh": 18.0, "Pt": 20.7}}, "ground_state": {"method": "r²SCAN", "program": "our DFT code", "energy_above_hull_meV_per_atom": 107, "magnetic_order": "none"}, "run_times": {"this_property": ["Our DFT code, r²SCAN single point with Bader charges (4 atoms, 3,456 k-points): 28 s on 4 vCPUs (AMD EPYC)."]}}